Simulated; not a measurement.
{"formula": "K3NbS4", "space_group": "Pnma", "property": "spin–orbit splittings at the band edges", "method": {"name": "r²SCAN with spin–orbit coupling", "program": "dft", "known_error": "In our tests on 11 semiconductors with no atom heavier than tellurium, r²SCAN's split-off energies were typically 5% under the measured ones (in Carrier and Wei, arXiv:cond-mat/0403409), while its gaps are usually too narrow, and its spin splittings have had only one test against measurement (Sakano et al., arXiv:1205.3005)."}, "notes": ["The bands, and so the gap, were made self-consistent with spin–orbit coupling, with no atom moved.", "The crystal has an inversion, which with time reversal keeps every level twofold, so no band's spins are split.", "The remaining notes are on the crystal's structure and ground state.", "The gap in r²SCAN+rVV10 is typically 20 to 30% too narrow, by our tests."], "structure": {"cell": {"a": 9.24, "b": 10.614, "c": 9.349}, "sites": [["K", "4c", 0.1346, 0.25, 0.0827], ["K", "8d", 0.0564, 0.5443, 0.289], ["Nb", "4c", 0.2138, 0.25, 0.5139], ["S", "4c", 0.1916, 0.25, 0.7561], ["S", "4c", 0.4879, 0.25, 0.0852], ["S", "8d", 0.1661, 0.5726, 0.9479]], "relaxed_in": "r²SCAN+rVV10", "starting_structure": "a calculated one from the Materials Project"}, "values": {"r²SCAN_gap_without_the_coupling_eV": 2.69, "r²SCAN_gap_with_the_coupling_eV": 2.69, "valence_top_at": "Γ", "conduction_bottom_at": "Γ", "valence_spin_splitting_meV": 0, "valence_spin_splitting_coefficient_α_eV_Å": 0, "conduction_spin_splitting_meV": 0, "conduction_spin_splitting_coefficient_α_eV_Å": 0}, "ground_state": {"method": "r²SCAN+rVV10", "program": "dft", "energy_above_hull_meV_per_atom": 0, "magnetic_order": "none"}, "notes_on_the_results": {"notes": ["Without the coupling, neither edge is a threefold level that lies clear of the other bands, so no split-off energy is given."]}, "run_times": {"this_property": ["r²SCAN single point, 2 runs (32 atoms): 11 s (3×3×3 k-mesh) and 16 s (54 k-points) on 16 vCPUs (AMD EPYC).", "r²SCAN single point with band energies, 2 runs (32 atoms, 3×3×3 k-mesh): 13 s (bands at 4 k-points) and 28 s (bands at 47 k-points) on 16 vCPUs (AMD EPYC).", "r²SCAN+SOC single point with band energies (32 atoms, 3×3×3 k-mesh, with a search for the band edges over many further k-points): 61 s on 16 vCPUs (AMD EPYC).", "Together these used 34 vCPU-minutes."]}}